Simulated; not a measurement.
{"step": "cyclo[CH2CHCHCHCHCHCHCH]* + O* → cyclo[CCHCH2CHCHCHCHCH]* + OH*", "face": "Cu(111)", "about": "Part of a network of reactions for the thermal atomic layer deposition of Cu on itself. The slab was cut from the crystal at rev-vdW-DF2's lattice (a = 3.608 Å), and is 6.2 Å thick, with its lowest 50% of atoms held. In rev-vdW-DF2's tests of this slab with Cl, CO and an adatom, a finer k-mesh than the energies' moved an energy of adsorption by up to 0.02 eV (1.4%), a wider cell (where the site was the same) by 0.03 eV (2.2%), and more held layers by 0.04 eV (3.0%), where the percentages are of those energies' mean size.", "method": "Plane-wave PAW DFT in our DFT code. rev-vdW-DF2 made the structures and vibrations, from starts that learned potentials proposed, and r²SCAN+rVV10, optB88-vdW and RPBE are single points on those structures. optB88-vdW is close kin to rev-vdW-DF2, so their agreement shows little, and RPBE has no dispersion, so it binds large fragments too weakly. A star marks what is adsorbed. Each fragment is alone in its cell on a clean face, where a film that grows is crowded and rough. Energies are electronic, with no zero-point energy unless they say so. The slab is Cu64, with its lowest 32 atoms held, in a cell of 0.90 nm² by 22.5 Å, with a dipole correction. Its k-mesh is 2×2 shifted for structures and 4×4 shifted for energies, which are extrapolated from a Gaussian smearing of 0.2 eV. Each energy had a search for lower electronic states. rev-vdW-DF2's also tested for a magnet, and the other methods have spin only where it found one. Wavenumbers are with the slab held still, so by the reduced mass the stretch of a bond to one of its atoms is too low, by up to about half where that atom is much the lighter. Reactants and products are each at their lowest found, and apart, from runs that aren't among those timed here. Atoms count as bonded within 1.22 times the sum of their covalent radii plus 0.1 Å, and hollows of different stacking aren't told apart.", "search": "The learned potential PET-MAD began 18 scans and 40 guesses with the bonds half made, and refined the lowest, which it also tried at 24 other places. Another learned potential climbed from 32 copies of the lowest tops. DFT tried 3 of the lowest paths, and a lower one may exist. Moves between sites and conformers are taken to be faster than the step. One calculator jumped between all these structures, which is the likely cause of any warning on its trajectory's energy.", "known_errors": ["Against 15 barriers of small molecules on Ru, Rh, Ir and NiAl, derived from measurements (three are those of functionals that match molecular beams, one of them RPBE), the mean absolute error was 0.41 eV (46% of the mean size) in rev-vdW-DF2, 0.50 (55%) in r²SCAN+rVV10, 0.35 (39%) in optB88-vdW and 0.16 (18%) in RPBE. On average rev-vdW-DF2 put the 7 from the gas 0.56 eV (77%) too low, the 5 splittings on the surface 0.29 eV (31%) too low and the 3 recombinations 0.28 eV (22%) too high. In rev-vdW-DF2, 29 differences between them of over 0.2 eV (0.87 on average) were 58% off, and 86% had the right sign. So rev-vdW-DF2 missed our pass mark (0.2 eV and 25%, with differences under 50% off and 85% right in sign). RPBE met it. Trends between faces are barely tested. No measured case had a halogen, a precursor or a large ligand, or was on Mo or a silicide.", "A random 162 steps were searched again on PET-MAD alone, about three times as hard and from another seed. In rev-vdW-DF2 its top was over 0.1 eV lower (about 14% of a typical barrier) in 24, and that much higher in 11. Only 10 of the lower ones were converged saddles that lead to the products, and those were at most 0.5 eV lower.", "As a test of the program alone, VASP made r²SCAN+rVV10 single points on the same structures for 1099 steps of smaller fragments without spin. Its barriers differed from our DFT code's by a mean 0.004 eV (0.6% of their mean size), and by at most 0.03."], "outcome": "The top is a saddle that was converged on DFT's forces, with a negative curvature along its mode. DFT relaxations from its two sides gave the structures before and after it. Those could stop at 0.05 eV/Å, so either may be a shelf and no true minimum.", "top_above_the_reactants_eV": {"rev-vdW-DF2": 0.97, "r²SCAN+rVV10": 1.05, "optB88-vdW": 1.04, "RPBE": 1.01, "range": "0.08 eV, 8% of their mean size (0.08 eV without RPBE)"}, "reaction_energy_eV": {"rev-vdW-DF2": 0.26, "r²SCAN+rVV10": 0.23, "optB88-vdW": 0.32, "RPBE": 0.33, "range": "0.10 eV, 35% of their mean size (0.09 eV without RPBE)", "signs": "agree"}, "rates": {"about": "By transition-state theory, at kT/h over the highest in free energy of the top and the two sides, with no tunnelling, diffusion or count of equivalent paths. Where two fragments meet, a constant is per site, and is to be multiplied by both coverages. The adsorbate's atoms vibrate harmonically on a rigid slab, with imaginary modes and those under 50 cm⁻¹ raised to that, which understates the entropy of what is loosely bound.", "°C": [200, 300, 400], "forward": {"rev-vdW-DF2_zero_point_change_to_the_top_eV": -0.18, "rev-vdW-DF2_prefactor_over_the_top_at_300_°C_per_s": "6.1e+12", "log10_rate_constant_per_s": {"rev-vdW-DF2": [4.2, 5.8, 6.9], "r²SCAN+rVV10": [3.4, 5.1, 6.3], "optB88-vdW": [3.6, 5.2, 6.4], "RPBE": [3.9, 5.5, 6.6], "range": [0.8, 0.7, 0.6], "range_without_RPBE": [0.8, 0.7, 0.6]}}, "backward": {"rev-vdW-DF2_zero_point_change_to_the_top_eV": -0.11, "rev-vdW-DF2_prefactor_over_the_top_at_300_°C_per_s": "3.6e+12", "log10_rate_constant_per_s": {"rev-vdW-DF2": [6.1, 7.3, 8.0], "r²SCAN+rVV10": [4.9, 6.2, 7.2], "optB88-vdW": [6.0, 7.1, 7.9], "RPBE": [6.5, 7.5, 8.3], "range": [1.6, 1.3, 1.1], "range_without_RPBE": [1.2, 1.1, 0.8]}}}, "in_rev-vdW-DF2": {"apart": {"cyclo[CH2CHCHCHCHCHCHCH]*": "C to 1 Cu (×5)", "O*": "O to 3 Cu", "cyclo[CCHCH2CHCHCHCHCH]*": "C to 2 Cu; C to 1 Cu (×4)", "OH*": "O to 3 Cu"}, "along_the_path": {"before": {"eV_against_the_top_on_the_structures_mesh": -1.03, "parting_C5–H6_Å": 1.1, "forming_H6–O18_Å": 2.35, "bonded": "C to 1 Cu (×5); O to 3 Cu"}, "top": {"eV_against_the_top_on_the_structures_mesh": 0.0, "parting_C5–H6_Å": 1.48, "forming_H6–O18_Å": 1.23, "bonded": "C to 1 Cu (×4); C to 2 Cu; O to 2 Cu"}, "after": {"eV_against_the_top_on_the_structures_mesh": -0.61, "parting_C5–H6_Å": 2.97, "forming_H6–O18_Å": 0.98, "bonded": "C to 1 Cu (×4); C to 2 Cu; O to 2 Cu"}}, "at_the_top": {"bonds_to_the_slab_Å": {"C3–Cu(s)": [2.22], "C5–Cu(s)": [2.18, 2.35], "C7–Cu(s)": [2.19], "C12–Cu(s)": [2.19], "C16–Cu(s)": [2.2], "O18–Cu(s)": [1.95, 1.95]}, "own_bonds_Å": {"C1–C3": 1.41, "C3–C5": 1.45, "C5–C7": 1.41, "C7–C9": 1.52, "C9–C12": 1.52, "C12–C14": 1.41, "C1–C16": 1.43, "C14–C16": 1.43, "H6–O18": 1.23}, "bader_charge_e": -1.3, "bader_charges_e": {"C1": -0.06, "C3": -0.11, "C5": -0.3, "C7": -0.14, "C9": 0.05, "C12": -0.11, "C14": -0.08, "C16": -0.12, "O18": -1.04}, "work_function_eV": {"clean": 5.02, "with_it": 4.25}, "d_band_centre_of_the_bonded_atoms_when_clean_eV": -2.44, "largest_move_of_a_slab_atom_Å": 0.19, "wavenumbers_cm-1": "1475i 46 88 114 153 178 195 234 261 271 307 309 351 400 452 461 556 607 691 724 752 753 788 798 841 860 880 899 925 971 1066 1114 1171 1237 1245 1271 1294 1314 1322 1364 1383 1393 1407 1431 1441 1468 2830 2857 2969 2986 2990 3015 3024 3034", "structure_Å": "C1 0.00 0.00 2.40; H2 -0.32 1.01 2.69; C3 -1.10 -0.86 2.19; H4 -2.06 -0.40 2.45; C5 -1.23 -2.26 1.84; H6 -2.61 -2.79 1.77; C7 -0.27 -3.28 2.00; H8 -0.71 -4.30 1.97; C9 1.01 -3.26 2.81; H10 1.30 -4.30 2.98; H11 0.77 -2.83 3.80; C12 2.26 -2.53 2.31; H13 3.19 -3.04 2.59; C14 2.38 -1.13 2.25; H15 3.42 -0.77 2.31; C16 1.43 -0.07 2.26; H17 1.90 0.90 2.47; O18 -3.70 -3.26 1.44; Cu(s) -1.03 -0.17 0.08; Cu(s) -2.28 -2.39 -0.06; Cu(s) 0.19 -2.54 -0.01; Cu(s) 2.74 -2.47 0.18; Cu(s) 1.55 -0.18 0.07; Cu(s) -3.57 -4.70 0.13; Cu(s) -4.86 -2.39 0.13"}}, "run_times": ["a search for a fragment's poses with the learned potential PET-MAD (81 atoms): 841 s on 16 vCPUs (AMD EPYC).", "a search for a step's saddles with the learned potential PET-MAD (82 atoms): 629 s on 16 vCPUs (AMD EPYC).", "rev-vdW-DF2 search for a saddle and its ends in our DFT code, with the learned potential PET-MAD choosing the steps (82 atoms): 566 s on 16 vCPUs (AMD EPYC).", "rev-vdW-DF2 relaxation of a slab in our DFT code (64 atoms): 33 s on 16 vCPUs (AMD EPYC).", "rev-vdW-DF2 single point on a slab in our DFT code, with a search for lower electronic states, 3 runs (64 to 82 atoms): 61 to 413 s each on 16 vCPUs (AMD EPYC, Intel Xeon).", "r²SCAN+rVV10 single point on a slab in our DFT code, with a search for lower electronic states, 2 runs (64 to 82 atoms): 156 to 642 s each on 16 vCPUs (AMD EPYC, Intel Xeon).", "optB88-vdW single point on a slab in our DFT code, with a search for lower electronic states, 2 runs (64 to 82 atoms): 51 to 71 s each on 16 vCPUs (AMD EPYC, Intel Xeon).", "RPBE single point on a slab in our DFT code, with a search for lower electronic states, 2 runs (64 to 82 atoms): 42 to 89 s each on 16 vCPUs (AMD EPYC).", "searches for saddles and their ends with a learned potential, and not DFT (82 atoms): 11 s on one shared H100.", "rev-vdW-DF2 force constants of an adsorbate by finite differences in our DFT code, 3 runs (82 atoms): 570 to 1,924 s each on 16 vCPUs (AMD EPYC, Intel Xeon)."]}